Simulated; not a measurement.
{"formula": "BaMnSe3", "space_group": "C2/c", "property": "altermagnetism and spin splitting", "method": {"name": "r²SCAN+rVV10", "program": "dft", "known_error": "Its classing of a given order agreed with a second analysis for all 137 antiferromagnets in our tests, so it is as sure as the calculated order and structure."}, "notes": ["The remaining notes are on the crystal's structure and ground state.", "r²SCAN+rVV10 can choose the wrong magnetic order, or give one to a crystal that really has none."], "caution": "The crystal's structure or ground state is in some doubt; see the notes after the results.", "structure": {"cell": {"a": 6.941, "b": 11.936, "c": 6.115, "beta": 97.02}, "sites": [["Ba", "4e", 0, 0.3297, 0.25], ["Mn", "4a", 0, 0, 0], ["Se", "4e", 0, 0.8345, 0.25], ["Se", "8f", 0.2476, 0.0797, 0.2839]], "relaxed_in": "r²SCAN+rVV10", "starting_structure": "a calculated one from the Alexandria database"}, "values": {"is_altermagnet": false, "largest_spin_moment_within_a_sphere_μB": 3.17}, "ground_state": {"method": "r²SCAN+rVV10", "program": "dft", "energy_above_hull_meV_per_atom": 26, "magnetic_order": "antiferromagnetic"}, "notes_on_the_results": {"notes": ["In the calculated order, spins are opposed in all of the Mn–Mn pairs at 3.06 Å. The real crystal's pattern can be another.", "It isn't an altermagnet, since a translation takes one spin's atoms to the other's, which makes the two spins' bands the same at every k-point. None of the orders that were searched is one.", "The remaining notes are on the crystal's structure and ground state.", "The crystal's relaxation began in space group C2/m with 10 atoms in the primitive cell, and didn't keep that symmetry.", "Calculated moments can open a gap as narrow as this crystal's in one that is really a metal, as r²SCAN's do in TaSe₂, though a real gap may also be wider."]}}